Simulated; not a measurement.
{"formula": "CsRb2RuF6", "space_group": "Pmmn", "property": "electric field gradients and quadrupole couplings", "method": {"name": "r²SCAN", "program": "dft", "known_error": "In our tests on 74 crystals, none a known magnet or with a U, 83 quadrupole couplings lay typically 10% from the measured ones, but small ones can be far off, and in four salts with nearly degenerate d orbitals Fe's Mössbauer splittings were mostly 1.6 to 3 times too large."}, "notes": ["The gradients are for atoms at rest. Vzz is the tensor's principal value of largest size. A coupling is the size of eQVzz/h, for the isotope's tabulated quadrupole moment Q (Stone, IAEA, INDC(NDS)-0833, 2021). A site's number counts its element's sites in the structure's order.", "The gradients are those of the magnetic state, whose order, uneven filling of the orbitals or slight distortion can give a site a gradient or an asymmetry that the structure's symmetry forbids. Where it makes a site's atoms differ, the largest is given. An NQR line leaves out the hyperfine field of that order, which would split it.", "The remaining notes are on the crystal's structure and ground state.", "r²SCAN can choose the wrong magnetic order, or give one to a crystal that really has none."], "caution": "The crystal's structure or ground state is in some doubt; see the notes after the results.", "structure": {"origin_choice": 2, "cell": {"a": 6.061, "b": 9.223, "c": 7.724}, "sites": [["Cs", "2a", 0.25, 0.25, 0.1683], ["Rb", "4e", 0.25, 0.042, 0.6674], ["Ru", "2b", 0.25, 0.75, 0.3227], ["F", "4e", 0.25, 0.5343, 0.3222], ["F", "4f", 0.5119, 0.25, 0.8584], ["F", "4f", 0.5195, 0.25, 0.4879]], "relaxed_in": "r²SCAN", "starting_structure": "a calculated one from the Alexandria database"}, "values": {"sites": {"Cs": {"Vzz_1e21_V_per_m2": -12.8, "asymmetry": 0.5, "isotope": "133Cs", "quadrupole_coupling_size_MHz": 1.06, "highest_NQR_line_MHz": 0.222}, "Rb": {"Vzz_1e21_V_per_m2": 4.24, "asymmetry": 0.39, "Vzz_axis": "at 61° to its shortest bond (to F)", "isotope": "87Rb", "quadrupole_coupling_size_MHz": 13.7, "highest_NQR_line_MHz": 7.01}, "Ru": {"Vzz_1e21_V_per_m2": -21.3, "asymmetry": 0.12, "isotope": "101Ru", "quadrupole_coupling_size_MHz": 236, "highest_NQR_line_MHz": 70.7}, "F1": {"Vzz_1e21_V_per_m2": 10.5, "asymmetry": 0.27}, "F2": {"Vzz_1e21_V_per_m2": 11.4, "asymmetry": 0.19}, "F3": {"Vzz_1e21_V_per_m2": 10.6, "asymmetry": 0.19}}}, "ground_state": {"method": "r²SCAN", "program": "dft", "energy_above_hull_meV_per_atom": 35, "magnetic_order": "ferromagnetic", "kind_of_order_is_decided_in_this_method": false}, "notes_on_the_results": {"notes": ["The remaining notes are on the crystal's structure and ground state.", "The magnetic order is undecided, since the lowest states are too close to rank with confidence.", "Without a U, the gap in r²SCAN of a compound with moments on an open d shell can be several times too narrow.", "The ground state leaves out spin–orbit coupling, which is strong on Ru, and can change or remove the moments, and with them the order and any gap."]}, "run_times": {"this_property": ["r²SCAN single point with electric field gradients (20 atoms, 90 k-points, spin-polarised): 64 s on 16 vCPUs (Intel Xeon)."]}}